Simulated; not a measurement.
{"formula": "In7Cr9S24", "space_group": "Cm", "property": "relaxed structure and formation energy", "method": {"name": "r²SCAN", "program": "dft", "known_error": "On compounds other than oxides and halides in our tests, it missed measured formation enthalpies by 0.06 eV per atom and volumes by 1.6% on average. Its competing phases and elements may have used any of our builds. Put on one zero, their energies agreed within 0.13 meV per atom in nine of ten, but about one magnetic run in fifty ended in another state."}, "notes": ["A learned potential took the relaxation's first steps, and DFT finished it. No distortion of lower symmetry was looked for, except any that an order of spins or orbitals brings, so the crystal may be unstable against one.", "The hull is built from a list of measured and predicted phases of these elements, in the same method. Most of those were relaxed by a learned potential and then loosely by DFT, which in a few left the potential's cell as it was.", "In our tests the cohesive energies of 22 transition metals missed by 0.4 eV per atom on average, and a compound carries its elements' errors in proportion.", "A label such as In1 counts that element's sites, in the structure's order.", "Our list of phases has no other structure of this formula, so none was compared.", "The relaxed crystal is itself among the listed phases, one from the Materials Project.", "Its gap is called direct or indirect in the zone of the magnetic cell, which is twice as large as the crystal's primitive cell and folds its bands.", "r²SCAN can choose the wrong magnetic order, or give one to a crystal that really has none."], "caution": "Some of these results are doubtful; see the notes after them.", "values": {"formation_energy_eV_per_atom": -0.917, "energy_above_hull_meV_per_atom": 6, "cohesive_energy_eV_per_atom": 3.89, "band_gap_eV": 0.79, "gap_is_direct": false, "least_direct_gap_eV": 0.82, "density_g_per_cm3": 4.09, "volume_Å3_per_atom": 20.74, "magnetic_order": "antiferromagnetic", "kind_of_order_is_decided_in_this_method": true, "net_moment_μB_per_formula_unit": 0.0, "dimensions_of_bonding": 3, "is_polar": true, "nearest_neighbours_Å": {"Cr–S": 2.37, "In–S": 2.45}, "neighbours": {"In1, In2 and In4": "4 S at 2.45 to 2.48 Å [InS₄ tetrahedron, angles 106 to 113°]", "In3 and In5": "6 S at 2.53 to 2.70 Å [InS₆ octahedron, angles 76 to 105°]", "Cr1, Cr2, Cr3, Cr4 and Cr5": "6 S at 2.37 to 2.50 Å [CrS₆ octahedron, angles 80 to 98°]", "S1, S4, S5, S8, S13 and S14": "2 In at 2.45 to 2.70 Å and 2 Cr at 2.41 to 2.50 Å", "S2 and S6": "3 Cr at 2.45 to 2.50 Å and 1 In at 2.47 to 2.48 Å", "S3": "3 Cr (1 at 2.42 and 2 at 2.43 Å) and 1 In at 2.48 Å", "S7, S10, S11 and S12": "2 Cr at 2.37 to 2.38 Å and 1 In at 2.53 to 2.55 Å", "S9": "3 Cr (2 at 2.40 and 1 at 2.41 Å) and 1 In at 2.46 Å"}, "shortest_distances_of_other_pairs_Å": {"In–Cr": 3.39, "Cr–Cr": 3.51}, "lowest_mixture_of_other_formulas": [{"formula": "Cr2S3", "space_group": "R-3", "share_of_atoms": 0.562, "formation_energy_eV_per_atom": -1.044, "structure_is_from": "the Materials Project"}, {"formula": "In2S3", "space_group": "I4_1/amd", "share_of_atoms": 0.438, "formation_energy_eV_per_atom": -0.767, "structure_is_from": "the Materials Project"}], "energy_above_that_mixture_meV_per_atom": 6}, "structure": {"cell": {"a": 12.611, "b": 22.011, "c": 7.273, "beta": 124.75}, "sites": [["In", "2a", 0, 0, 0], ["In", "2a", 0.2465, 0, 0.7464], ["In", "2a", 0.612, 0, 0.8876], ["In", "4b", 0.245, 0.3329, 0.7427], ["In", "4b", 0.3607, 0.2421, 0.3553], ["Cr", "2a", 0.6253, 0, 0.367], ["Cr", "4b", 0.1271, 0.165, 0.3663], ["Cr", "4b", 0.1273, 0.1659, 0.8798], ["Cr", "4b", 0.3671, 0.0863, 0.3571], ["Cr", "4b", 0.37, 0.4176, 0.3733], ["S", "2a", 0.3671, 0, 0.575], ["S", "2a", 0.3882, 0, 0.1588], ["S", "2a", 0.859, 0, 0.5851], ["S", "2a", 0.8689, 0, 0.1507], ["S", "4b", 0.1029, 0.4236, 0.5941], ["S", "4b", 0.1059, 0.0913, 0.6051], ["S", "4b", 0.1147, 0.2376, 0.1123], ["S", "4b", 0.118, 0.2379, 0.6135], ["S", "4b", 0.1359, 0.0917, 0.1292], ["S", "4b", 0.1405, 0.42, 0.1624], ["S", "4b", 0.3555, 0.1577, 0.5896], ["S", "4b", 0.3559, 0.1591, 0.1071], ["S", "4b", 0.3868, 0.3391, 0.1577], ["S", "4b", 0.3892, 0.3373, 0.6151]], "relaxed_in": "r²SCAN", "before_relaxation": {"source": "a calculated one from the Materials Project", "space_group": "Cm", "cell": {"a": 12.68, "b": 22.138, "c": 7.305, "beta": 124.69}, "sites": [["In", "2a", 0, 0, 0], ["In", "2a", 0.2435, 0, 0.7489], ["In", "2a", 0.6139, 0, 0.8842], ["In", "4b", 0.2442, 0.3333, 0.7444], ["In", "4b", 0.3601, 0.2434, 0.3605], ["Cr", "2a", 0.6212, 0, 0.3606], ["Cr", "4b", 0.1275, 0.1663, 0.3736], ["Cr", "4b", 0.1266, 0.1668, 0.8876], ["Cr", "4b", 0.3649, 0.0872, 0.3631], ["Cr", "4b", 0.369, 0.418, 0.3733], ["S", "2a", 0.3654, 0, 0.5764], ["S", "2a", 0.385, 0, 0.1655], ["S", "2a", 0.8549, 0, 0.5806], ["S", "2a", 0.8704, 0, 0.1575], ["S", "4b", 0.0985, 0.4236, 0.5851], ["S", "4b", 0.1039, 0.0931, 0.6098], ["S", "4b", 0.1133, 0.2377, 0.1128], ["S", "4b", 0.1187, 0.2368, 0.6188], ["S", "4b", 0.1358, 0.0935, 0.1368], ["S", "4b", 0.1399, 0.4204, 0.1619], ["S", "4b", 0.3527, 0.1581, 0.5925], ["S", "4b", 0.3535, 0.1587, 0.1128], ["S", "4b", 0.3891, 0.3398, 0.165], ["S", "4b", 0.3906, 0.3384, 0.6219]]}}, "notes_on_the_results": {"notes": ["Through its 4 to 6 S, each In shares edges with 0 to 6 Cr, and corners with 1 to 4 In (In–S–In 109 to 122°) and 0 to 11 Cr. Through their 6 S, Cr1 to Cr4 each share edges with 2 In and 4 Cr, and corners with 4 In. Through its 6 S, Cr5 shares edges with 2 In and 4 Cr, and corners with 5 In.", "The formation energy is relative to tetragonal In, antiferromagnetic bcc Cr and orthorhombic S₈.", "Without a U, the gap in r²SCAN of a compound with moments on an open d shell can be several times too narrow."]}, "run_times": {"relaxation_and_ground_state": ["The learned potential PET-OMat, first guess at the structure, which DFT may not use (40 atoms): 14 s on 4 vCPUs (AMD EPYC).", "r²SCAN single point, 70 runs: from 12 s (40 atoms, 16 k-points, light settings) to 1.8 min (80 atoms, 24 k-points, spin-polarised) on 16 vCPUs, summing to 31 min.", "r²SCAN relaxation (40 atoms, 24 k-points, spin-polarised, 6 steps): 64 s on 16 vCPUs (AMD EPYC).", "r²SCAN single point with band energies, 2 runs (80 atoms, 24 k-points, spin-polarised): 3.5 min (bands at 20 k-points) and 5.2 min (bands at 45 k-points) on 16 vCPUs (AMD EPYC).", "Together these used 11 vCPU-hours."]}}